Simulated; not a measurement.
{"series": "Core levels after adsorption of compounds of Al on Si(100)-(2×1), with one OH and one H on each dimer, and every OH on the same side of the row", "what_changes": "the ligands", "about": "These values are gathered from the members' own records, and the series may have further members that aren't given here. A pair of members is compared in the methods that have both. The methods disagree on it if two put it in opposite orders, each by more than any stated margin, and it's otherwise too close to tell if one is within that margin. Signs are counted likewise. A percentage is null where the mean size is within the margin. Agreement between methods doesn't show that they're right.", "quantities": [{"quantity": "Al 2p3/2 binding energy from the clean face's vacuum level, in eV", "methods_and_checks": ["Plane-wave PAW DFT in VASP 6.6.1, as the difference of total energies with and without a core hole, corrected on a surface for the hole's periodic images. Each functional takes the same structure, which r²SCAN+rVV10 in our DFT code relaxed, mostly from a learned potential's proposal. Each element's binding energies are tied to one measured line, so the functionals' agreement on their size shows little, and it's their changes between members that test them. The runs have a frozen core, and on our test molecules r²SCAN's 2p shifts of Al, Si, P and S were on average 6 to 7% larger than all-electron PySCF's, by up to 0.6 eV, and some metals' were off by as large a share or more. A small shift whose initial- and final-state parts nearly cancel can be off by a larger one. A member with unlike atoms of an element gives the sort that its note names. Unless the quantity names an element, that atom can be of another element from one member to the next, as the one that binds comes first. Outside metals each face has its own zero, its vacuum level, so a change of binding energy between faces includes that of their potentials, and spectra wouldn't show it as it stands. Members can differ in their site and coverage, and their own records have the known errors."], "members": [{"member": "AlCl3", "note": "2p3/2 of Al in AlCl3, bonded to 3 Cl, and to O of the surface; its sort is unchecked against measurements", "r²SCAN": 79.68, "HSE06": 79.64, "PBEsol": 79.4}, {"member": "AlMeCl2", "note": "2p3/2 of Al in AlMeCl2, bonded to C and 2 Cl, and to O of the surface; its sort is unchecked against measurements", "r²SCAN": 78.87, "HSE06": 78.83, "PBEsol": 78.66}, {"member": "AlHMe2", "note": "2p3/2 of Al in AlHMe2, bonded to H and 2 C, and to O of the surface; its sort is unchecked against measurements", "r²SCAN": 77.13, "HSE06": 77.06, "PBEsol": 77.04}, {"member": "AlMe2Cl", "note": "2p3/2 of Al in AlMe2Cl, bonded to 2 C and Cl, and to O of the surface; its sort is unchecked against measurements", "r²SCAN": 77.85, "HSE06": 77.79, "PBEsol": 77.7}, {"member": "AlMe3", "note": "2p3/2 of Al in AlMe3, bonded to 3 C, and to O of the surface; its sort is unchecked against measurements", "r²SCAN": 76.79, "HSE06": 76.72, "PBEsol": 76.7}, {"member": "AlMe2(OiPr)", "note": "2p3/2 of Al in AlMe2(OiPr), bonded to O and 2 C, and to O of the surface; its sort is unchecked against measurements", "r²SCAN": 77.39, "HSE06": 77.33, "PBEsol": 77.27}, {"member": "AlEt3", "note": "2p3/2 of Al in AlEt3, bonded to 3 C, and to O of the surface; its sort is unchecked against measurements", "r²SCAN": 76.51, "HSE06": 76.45, "PBEsol": 76.43}, {"member": "Al(NMe2)3", "note": "2p3/2 of Al in Al(NMe2)3, bonded to 3 N, and to O of the surface; its sort is unchecked against measurements", "r²SCAN": 77.48, "HSE06": 77.41, "PBEsol": 77.34}], "agreement": {"margin": 0.1, "all methods": {"on_each_member's_sign": {"agree": 8, "disagree": 0}, "on_each_pair's_order": {"agree": 27, "disagree": 0, "too_close_to_tell": 1}}, "HSE06 against r²SCAN": {"on_each_member's_sign": {"agree": 8, "disagree": 0}, "on_each_pair's_order": {"agree": 27, "disagree": 0, "too_close_to_tell": 1}, "mean_difference": -0.0588, "mean_absolute_difference_as_percent_of_the_mean_size": 0.1, "mean_absolute_difference_in_changes_between_members_as_percent_of_their_mean_size": 1.1}, "PBEsol against r²SCAN": {"on_each_member's_sign": {"agree": 8, "disagree": 0}, "on_each_pair's_order": {"agree": 27, "disagree": 0, "too_close_to_tell": 1}, "mean_difference": -0.145, "mean_absolute_difference_as_percent_of_the_mean_size": 0.2, "mean_absolute_difference_in_changes_between_members_as_percent_of_their_mean_size": 6.3}}}, {"quantity": "shift of the named atom's line from the free molecule's, in eV", "methods_and_checks": ["Plane-wave PAW DFT in VASP 6.6.1, as the difference of total energies with and without a core hole, corrected on a surface for the hole's periodic images. Each functional takes the same structure, which r²SCAN+rVV10 in our DFT code relaxed, mostly from a learned potential's proposal. Each element's binding energies are tied to one measured line, so the functionals' agreement on their size shows little, and it's their changes between members that test them. The runs have a frozen core, and on our test molecules r²SCAN's 2p shifts of Al, Si, P and S were on average 6 to 7% larger than all-electron PySCF's, by up to 0.6 eV, and some metals' were off by as large a share or more. A small shift whose initial- and final-state parts nearly cancel can be off by a larger one. A member with unlike atoms of an element gives the sort that its note names. Unless the quantity names an element, that atom can be of another element from one member to the next, as the one that binds comes first. Outside metals each face has its own zero, its vacuum level, so a change of binding energy between faces includes that of their potentials, and spectra wouldn't show it as it stands. Members can differ in their site and coverage, and their own records have the known errors."], "members": [{"member": "AlCl3", "note": "2p3/2 of Al in AlCl3, bonded to 3 Cl, and to O of the surface; counted from free AlCl3's Al bonded to 3 Cl; its sort is unchecked against measurements", "r²SCAN": -2.96, "HSE06": -3.0, "PBEsol": -3.01}, {"member": "AlMeCl2", "note": "2p3/2 of Al in AlMeCl2, bonded to C and 2 Cl, and to O of the surface; counted from free AlMeCl2's Al bonded to C and 2 Cl; its sort is unchecked against measurements", "r²SCAN": -2.67, "HSE06": -2.71, "PBEsol": -2.72}, {"member": "AlHMe2", "note": "2p3/2 of Al in AlHMe2, bonded to H and 2 C, and to O of the surface; counted from free AlHMe2's Al bonded to H and 2 C; its sort is unchecked against measurements", "r²SCAN": -2.68, "HSE06": -2.69, "PBEsol": -2.74}, {"member": "AlMe2Cl", "note": "2p3/2 of Al in AlMe2Cl, bonded to 2 C and Cl, and to O of the surface; counted from free AlMe2Cl's Al bonded to 2 C and Cl; its sort is unchecked against measurements", "r²SCAN": -2.61, "HSE06": -2.64, "PBEsol": -2.66}, {"member": "AlMe3", "note": "2p3/2 of Al in AlMe3, bonded to 3 C, and to O of the surface; counted from free AlMe3's Al bonded to 3 C; its sort is unchecked against measurements", "r²SCAN": -2.55, "HSE06": -2.58, "PBEsol": -2.62}, {"member": "AlMe2(OiPr)", "note": "2p3/2 of Al in AlMe2(OiPr), bonded to O and 2 C, and to O of the surface; counted from free AlMe2(OiPr)'s Al bonded to O and 2 C; its sort is unchecked against measurements", "r²SCAN": -2.05, "HSE06": -2.1, "PBEsol": -2.1}, {"member": "AlEt3", "note": "2p3/2 of Al in AlEt3, bonded to 3 C, and to O of the surface; counted from free AlEt3's Al bonded to 3 C; its sort is unchecked against measurements", "r²SCAN": -2.4, "HSE06": -2.43, "PBEsol": -2.45}, {"member": "Al(NMe2)3", "note": "2p3/2 of Al in Al(NMe2)3, bonded to 3 N, and to O of the surface; counted from free Al(NMe2)3's Al bonded to 3 N; its sort is unchecked against measurements", "r²SCAN": -1.19, "HSE06": -1.27, "PBEsol": -1.22}], "agreement": {"margin": 0.1, "all methods": {"on_each_member's_sign": {"agree": 8, "disagree": 0}, "on_each_pair's_order": {"agree": 23, "disagree": 0, "too_close_to_tell": 5}}, "HSE06 against r²SCAN": {"on_each_member's_sign": {"agree": 8, "disagree": 0}, "on_each_pair's_order": {"agree": 24, "disagree": 0, "too_close_to_tell": 4}, "mean_difference": -0.0388, "mean_absolute_difference_as_percent_of_the_mean_size": 1.6, "mean_absolute_difference_in_changes_between_members_as_percent_of_their_mean_size": 3.8}, "PBEsol against r²SCAN": {"on_each_member's_sign": {"agree": 8, "disagree": 0}, "on_each_pair's_order": {"agree": 23, "disagree": 0, "too_close_to_tell": 5}, "mean_difference": -0.0513, "mean_absolute_difference_as_percent_of_the_mean_size": 2.1, "mean_absolute_difference_in_changes_between_members_as_percent_of_their_mean_size": 2.0}}}, {"quantity": "Cl 2p3/2 binding energy from the clean face's vacuum level, in eV", "methods_and_checks": ["Plane-wave PAW DFT in VASP 6.6.1, as the difference of total energies with and without a core hole, corrected on a surface for the hole's periodic images. Each functional takes the same structure, which r²SCAN+rVV10 in our DFT code relaxed, mostly from a learned potential's proposal. Each element's binding energies are tied to one measured line, so the functionals' agreement on their size shows little, and it's their changes between members that test them. The runs have a frozen core, and on our test molecules r²SCAN's 2p shifts of Al, Si, P and S were on average 6 to 7% larger than all-electron PySCF's, by up to 0.6 eV, and some metals' were off by as large a share or more. A small shift whose initial- and final-state parts nearly cancel can be off by a larger one. A member with unlike atoms of an element gives the sort that its note names. Unless the quantity names an element, that atom can be of another element from one member to the next, as the one that binds comes first. Outside metals each face has its own zero, its vacuum level, so a change of binding energy between faces includes that of their potentials, and spectra wouldn't show it as it stands. Members can differ in their site and coverage, and their own records have the known errors."], "members": [{"member": "AlCl3", "note": "2p3/2 of Cl in AlCl3, bonded to Al; its sort is unchecked against measurements", "r²SCAN": 203.49, "HSE06": 203.48, "PBEsol": 203.47}, {"member": "AlMeCl2", "note": "2p3/2 of Cl in AlMeCl2, bonded to Al; its sort is unchecked against measurements", "r²SCAN": 203.28, "HSE06": 203.26, "PBEsol": 203.27}, {"member": "AlMe2Cl", "note": "2p3/2 of Cl in AlMe2Cl, bonded to Al; its sort is unchecked against measurements", "r²SCAN": 203.17, "HSE06": 203.14, "PBEsol": 203.17}], "agreement": {"margin": 0.1, "all methods": {"on_each_member's_sign": {"agree": 3, "disagree": 0}, "on_each_pair's_order": {"agree": 2, "disagree": 0, "too_close_to_tell": 1}}, "HSE06 against r²SCAN": {"on_each_member's_sign": {"agree": 3, "disagree": 0}, "on_each_pair's_order": {"agree": 3, "disagree": 0}, "mean_difference": -0.02, "mean_absolute_difference_as_percent_of_the_mean_size": 0.0, "mean_absolute_difference_in_changes_between_members_as_percent_of_their_mean_size": 6.2}, "PBEsol against r²SCAN": {"on_each_member's_sign": {"agree": 3, "disagree": 0}, "on_each_pair's_order": {"agree": 2, "disagree": 0, "too_close_to_tell": 1}, "mean_difference": -0.01, "mean_absolute_difference_as_percent_of_the_mean_size": 0.0, "mean_absolute_difference_in_changes_between_members_as_percent_of_their_mean_size": 6.3}}}, {"quantity": "C 1s binding energy from the clean face's vacuum level, in eV", "methods_and_checks": ["Plane-wave PAW DFT in VASP 6.6.1, as the difference of total energies with and without a core hole, corrected on a surface for the hole's periodic images. Each functional takes the same structure, which r²SCAN+rVV10 in our DFT code relaxed, mostly from a learned potential's proposal. Each element's binding energies are tied to one measured line, so the functionals' agreement on their size shows little, and it's their changes between members that test them. The runs have a frozen core, and on our test molecules r²SCAN's 2p shifts of Al, Si, P and S were on average 6 to 7% larger than all-electron PySCF's, by up to 0.6 eV, and some metals' were off by as large a share or more. A small shift whose initial- and final-state parts nearly cancel can be off by a larger one. A member with unlike atoms of an element gives the sort that its note names. Unless the quantity names an element, that atom can be of another element from one member to the next, as the one that binds comes first. Outside metals each face has its own zero, its vacuum level, so a change of binding energy between faces includes that of their potentials, and spectra wouldn't show it as it stands. Members can differ in their site and coverage, and their own records have the known errors."], "members": [{"member": "AlMeCl2", "note": "1s of C in AlMeCl2, bonded to 3 H and Al; its sort is unchecked against measurements", "r²SCAN": 288.23, "HSE06": 288.27, "PBEsol": 288.31}, {"member": "AlHMe2", "note": "1s of C in AlHMe2, bonded to 3 H and Al; its sort is unchecked against measurements", "r²SCAN": 287.32, "HSE06": 287.35, "PBEsol": 287.39}, {"member": "AlMe2Cl", "note": "1s of C in AlMe2Cl, bonded to 3 H and Al; its sort is unchecked against measurements", "r²SCAN": 287.87, "HSE06": 287.9, "PBEsol": 287.95}, {"member": "AlMe3", "note": "1s of C in AlMe3, bonded to 3 H and Al; its sort is unchecked against measurements", "r²SCAN": 287.17, "HSE06": 287.2, "PBEsol": 287.23}, {"member": "AlMe2(OiPr)", "note": "1s of C in AlMe2(OiPr), bonded to 3 H and Al; its sort is unchecked against measurements", "r²SCAN": 287.16, "HSE06": 287.19, "PBEsol": 287.23}, {"member": "AlEt3", "note": "1s of C in AlEt3, bonded to 2 H, C and Al; its sort is unchecked against measurements", "r²SCAN": 287.1, "HSE06": 287.15, "PBEsol": 287.2}, {"member": "Al(NMe2)3", "note": "1s of C in Al(NMe2)3, bonded to 3 H and N; its sort is unchecked against measurements", "r²SCAN": 289.76, "HSE06": 289.75, "PBEsol": 289.76}], "agreement": {"margin": 0.1, "all methods": {"on_each_member's_sign": {"agree": 7, "disagree": 0}, "on_each_pair's_order": {"agree": 18, "disagree": 0, "too_close_to_tell": 3}}, "HSE06 against r²SCAN": {"on_each_member's_sign": {"agree": 7, "disagree": 0}, "on_each_pair's_order": {"agree": 18, "disagree": 0, "too_close_to_tell": 3}, "mean_difference": 0.0286, "mean_absolute_difference_as_percent_of_the_mean_size": 0.0, "mean_absolute_difference_in_changes_between_members_as_percent_of_their_mean_size": 1.8}, "PBEsol against r²SCAN": {"on_each_member's_sign": {"agree": 7, "disagree": 0}, "on_each_pair's_order": {"agree": 18, "disagree": 0, "too_close_to_tell": 3}, "mean_difference": 0.0657, "mean_absolute_difference_as_percent_of_the_mean_size": 0.0, "mean_absolute_difference_in_changes_between_members_as_percent_of_their_mean_size": 3.2}}}]}